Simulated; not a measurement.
{"formula": "Ga2Te5", "space_group": "I4/m", "property": "point defect", "of": {"defect": "Se on Te's site", "site": ["Te", "8h", 0.1855, 0.3303, 0]}, "method": {"name": "HSE06 supercell at one k-point, with the atoms held where r²SCAN+rVV10 left them after a search in PBEsol, and corrected for its size", "program": "VASP 6.6.1, with our DFT code for the band gap and the permittivities, and pydefect 0.10.1 for the correction", "known_error": "This sort of defect wasn't checked systematically, but donors' levels deeper than 0.1 eV were 0.3 eV from measured ones on average, and anion vacancies' 0.5 eV."}, "notes": ["Charges from +2 to −2 were calculated, in a supercell of 56 atoms whose images lie 13.2 Å apart. There, at one mean-value k-point, away from Γ, VASP relaxed 14 defect structures with PBEsol, and then, with r²SCAN+rVV10, the best at each charge that the defect held. A relaxation stops, often at its first step in the second functional, once it is predicted to gain under 4 meV more in the first or 8 meV in the second, and that gain is counted. One that runs out of steps may have up to 50 meV left. The size correction (after Kumagai and Oba) uses a static permittivity of 13 to 27 by axis. Of two sites it is on the one that is lowest at a charge of 0, by 0.47 eV in PBEsol. Its other charges were started only there, and on another site its levels may differ.", "An electron that might trap itself beside it wasn't sought. Only the nearest neighbours are listed, so longer bonds may be left out.", "The remaining notes are on the crystal's structure and ground state.", "Without spin–orbit coupling, a narrow gap in r²SCAN+rVV10 of a compound of Sb, Te, Hg or Tl can be too wide as well as too narrow."], "caution": "The crystal's structure or ground state is in some doubt; see the notes after the results.", "values": {"host_band_gap_eV": 1.51, "stable_charges": [0], "transition_levels": []}, "structure": {"cell": {"a": 8.004, "c": 6.862}, "sites": [["Ga", "4d", 0, 0.5, 0.25], ["Te", "2a", 0, 0, 0], ["Te", "8h", 0.1855, 0.3303, 0]], "relaxed_in": "r²SCAN+rVV10", "starting_structure": "a calculated one from the Materials Project"}, "ground_state": {"method": "r²SCAN+rVV10", "program": "our DFT code", "energy_above_hull_meV_per_atom": 0, "magnetic_order": "none"}, "notes_on_the_results": {"notes": ["VASP then ran HSE06 on one of the defect's structures and on the perfect cell, with the atoms held. Those are the states that were stable in r²SCAN or might become so, and the hybrid hasn't tested any other charge. The valence-band top is the perfect cell's highest level, moved by r²SCAN's step from its k-point to the true top, and the gap of 1.5 eV is HSE06's by our DFT code. These values leave out spin–orbit coupling, which narrows the ground state's gap by 0.05 eV.", "The defect is neutral at every Fermi level, with no level found in the gap. No positive state was found to be stable in the gap. No negative state was found to be stable in the gap.", "Counting from the valence-band top, the study from r²SCAN+rVV10's energies, in the same gap, has no level in the gap.", "At a charge of 0, it has 2 Ga at 2.45 Å and 1 Te at 2.91 Å, where Te had 2 Ga at 2.64 Å and 1 Te at 3.03 Å.", "The remaining notes are on the crystal's structure and ground state.", "Only estimates put some other structures of this formula higher, so one may still be lower. They rest on stored DFT results in our DFT code's r²SCAN, shifted by a fit to the scale of our DFT code's r²SCAN+rVV10. Only the shift depends on structures that a learned potential relaxed."]}, "run_times": {"this_property": ["Our DFT code, r²SCAN single point, 2 runs (7 atoms): 4 s (45 k-points) and 6 s (192 k-points) on 4 vCPUs (AMD EPYC).", "Our DFT code, r²SCAN single point with band energies, 3 runs (7 atoms): from 6 s (45 k-points, bands at 30 k-points) to 7 s (108 k-points, bands at 4 k-points) on 4 vCPUs (AMD EPYC), summing to 20 s.", "Our DFT code, HSE06 single point with band energies (7 atoms, 4×4×4 k-mesh, bands at 3 k-points): 37 s on 16 vCPUs (AMD EPYC).", "Our DFT code, r²SCAN DFPT Γ-point phonons, permittivity and Born charges with their ground state (7 atoms, 96 k-points, 7×7×7 k-mesh for the density and further k-points of its own for the field's response): 48 s on 16 vCPUs (AMD EPYC).", "pydefect, finite-size charge corrections, 12 runs: 2 to 3 s each on 4 vCPUs (AMD EPYC), summing to 26 s.", "Its runs, timed or not, include those on the perfect crystal, and the semilocal search for the defect's structures."]}}